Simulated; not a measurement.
{"formula": "Zr2VAg", "space_group": "P4/mmm", "property": "electric field gradients and quadrupole couplings", "method": {"name": "r²SCAN", "program": "dft", "known_error": "In our tests on 74 crystals, none a known magnet or with a U, 83 quadrupole couplings lay typically 10% from the measured ones, but small ones can be far off, and in four salts with nearly degenerate d orbitals Fe's Mössbauer splittings were mostly 1.6 to 3 times too large."}, "notes": ["The gradients are for atoms at rest. Vzz is the tensor's principal value of largest size. A coupling is the size of eQVzz/h, for the isotope's tabulated quadrupole moment Q (Stone, IAEA, INDC(NDS)-0833, 2021).", "The gradients are those of the magnetic state, whose order, uneven filling of the orbitals or slight distortion can give a site a gradient or an asymmetry that the structure's symmetry forbids. Where it makes a site's atoms differ, the largest is given. An NQR line leaves out the hyperfine field of that order, which would split it.", "The remaining notes are on the crystal's structure and ground state.", "r²SCAN can give a metal moments that are too large, or that the real one lacks, and can choose the wrong order."], "caution": "Some of these results are doubtful; see the notes after them.", "structure": {"cell": {"a": 3.319, "c": 7.115}, "sites": [["Zr", "2g", 0, 0, 0.2338], ["V", "1c", 0.5, 0.5, 0], ["Ag", "1d", 0.5, 0.5, 0.5]], "relaxed_in": "r²SCAN", "starting_structure": "a calculated one from the Alexandria database"}, "values": {"sites": {"Zr": {"Vzz_1e21_V_per_m2": -0.45, "asymmetry": 0.0, "isotope": "91Zr", "quadrupole_coupling_size_MHz": 1.9, "highest_NQR_line_MHz": 0.569}, "V": {"Vzz_1e21_V_per_m2": 3.41, "asymmetry": 0.0, "Vzz_axis": "along c", "isotope": "51V", "quadrupole_coupling_size_MHz": 4.29, "highest_NQR_line_MHz": 0.919}, "Ag": {"Vzz_1e21_V_per_m2": -8.21, "asymmetry": 0.0}}}, "ground_state": {"method": "r²SCAN", "program": "dft", "energy_above_hull_meV_per_atom": 51, "magnetic_order": "antiferromagnetic"}, "notes_on_the_results": {"notes": ["By Löwdin's projections, V's d orbitals hold 3.88 electrons, and dxy + dx²−y² − (dxz + dyz)/2 − dz² is −0.02, with z along the axis of Vzz. These counts move charge from anions to cations, so they compare only between sites with like neighbours, and to about 0.03 electron. A positive imbalance makes Vzz more positive, but uneven p orbitals, which aren't counted, often outweigh it.", "At Zr and Ag, a coarser mesh of k-points may change the gradient by up to a quarter, or by 0.04 × 10²¹ V/m² where it is small."]}, "run_times": {"this_property": ["r²SCAN single point with electric field gradients, 2 runs (8 atoms, spin-polarised): 34 s (2,592 k-points) and 56 s (1,176 k-points) on 16 vCPUs.", "r²SCAN single point (8 atoms, 1,350 k-points, spin-polarised): 27 s on 16 vCPUs (AMD EPYC).", "Together these used 31 vCPU-minutes."]}}